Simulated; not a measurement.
{"material": "amorphous As₂₉Se₅₅Te₁₆", "family": "selector and phase-change alloys", "design": {"base": "Se", "second": "As", "second_percent": 29, "third": "Te", "third_percent": 16, "fourth": null, "fourth_percent": 0}, "nominal_atomic_percent": {"As": 29.0, "Se": 55.0, "Te": 16.0}, "method": "One cell of this glass, which learned potentials quenched from the melt and DFT then relaxed. One cell's values scatter about the glass's. The melts were cooled under a load, which was chosen to bring six trial glasses near their measured densities. So fast a quench leaves more disorder than a real glass has, and the composition may really crystallise or unmix. VASP then calculated the cells in r²SCAN+rVV10 at one k-point, without spin. A cell counts as relaxed if no force is over 0.15 eV/Å. A learned potential proposes how the ions follow a strain or a field, and directions in which it slides are pinned. That can leave one cell's modulus a fifth too high. The moduli are Voigt's averages, an upper bound. Neighbours are counted within 0.4 Å of the sum of their covalent radii but not across four-membered rings, and their means are over the atoms. The mean bond length averages each kind of bond's median. The formation energy is from the elements' crystals and molecules, whose runs had their own cutoff and k-meshes, with no correction. The electrons' responses are plain r²SCAN's. The spectrum is of independent electrons on a finer mesh, with the empty bands raised by HSE06's shift. Tauc's line is fitted where α is 100,000 to 400,000 per cm. The index is at 1550 nm, from that spectrum alone. The index leaves out the defects' absorption, below the Tauc gap or under 0.25 eV in r²SCAN. A nearly gapless cell's index can be a fifth from the others'.", "check_against_measurements": {"summary": "Against measurements on chalcogenide films and glasses, this method's mean error, and its root-mean-square error in a change, were: density 3% low and 4% (32 cases, and 1 with no value); Young's modulus 14% low and 20% (32 cases); index 7% high and 11% (18 cases); dielectric constant κ 4% high and 24% (8 cases, and 2 with no value); Tauc gap 22% low and 29% (27 cases). Over amorphous materials of all sorts, they were 1% high and 2% for 50 bond lengths, and 1% high and 13% for 53 coordination numbers. Between like materials the Tauc gap did no better than predicting no change. There were too few cases to judge dielectric constant κ. No formation energy or thermal conductivity was compared.", "properties": {"density": {"bar": "met", "least_change_taken_as_resolved": "10%"}, "Young's modulus": {"bar": "missed, with an error in a change of 20%, against a bar of 13% and 44% for predicting no change", "least_change_taken_as_resolved": "22%"}, "refractive index": {"bar": "missed, with an error in a change of 11%, against a bar of 3.5% and 22% for predicting no change", "least_change_taken_as_resolved": "13%"}, "mean bond length": {"bar": "missed, with an error in a change of 2.7% among films, against a bar of 2% and 22% for predicting no change", "least_change_taken_as_resolved": "4%"}, "mean coordination number": {"bar": "missed, with an error in a change of 13% (15% among films), against a bar of 10% and 69% for predicting no change", "least_change_taken_as_resolved": "17%"}}, "failed": {"Tauc gap, between like materials": "an error in a change of 29%, against a bar of 9% and 24% for predicting no change"}}, "atoms_in_the_cell": {"As": 30, "Se": 56, "Te": 16}, "density_g_per_cm3": 4.682, "youngs_modulus_gpa": 14.813, "mean_coordination": 2.314, "mean_bond_length_angstrom": 2.487, "formation_energy_ev_per_atom": 0.011, "refractive_index": 3.214, "tauc_gap_ev": 1.114, "bulk_modulus_gpa": 14.609, "shear_modulus_gpa": 5.565, "hse06_gap_between_levels_at_gamma_ev": 0.52, "failures": ["It gave no response to a field. Its ε∞ was very uneven or far too large, as a level in the gap can make it, and is left out."], "structure_from_the_learned_potential": {"cubic_cell_side_angstrom": 14.641, "positions_angstrom": {"As": [[12.13, 12.069, 8.789], [4.07, 2.708, 4.787], [10.712, 2.046, 2.871], [3.147, 14.337, 3.513], [14.639, 10.588, 6.01], [14.057, 4.475, 9.658], [8.88, 4.463, 1.378], [5.315, 10.805, 10.037], [3.46, 10.971, 6.647], [1.012, 5.991, 12.553], [14.105, 1.71, 5.888], [13.306, 12.758, 13.02], [6.488, 9.218, 7.299], [10.111, 13.463, 11.445], [7.558, 8.782, 11.835], [12.314, 5.658, 1.422], [9.511, 10.188, 7.519], [2.176, 13.326, 12.358], [12.377, 12.2, 1.842], [9.753, 4.778, 9.119], [6.198, 12.954, 4.785], [12.943, 5.009, 5.289], [5.173, 2.138, 8.382], [9.544, 12.52, 14.605], [14.33, 7.801, 3.58], [1.112, 2.035, 11.383], [10.522, 2.408, 11.31], [3.603, 10.624, 3.199], [10.732, 7.979, 13.808], [5.509, 5.938, 0.669]], "Se": [[11.147, 2.809, 9.033], [0.221, 4.92, 6.605], [9.825, 2.41, 0.607], [13.958, 11.328, 0.204], [0.193, 12.06, 11.296], [5.241, 12.63, 7.006], [1.718, 12.331, 5.599], [3.07, 14.188, 10.378], [5.19, 4.818, 4.415], [2.967, 7.334, 13.019], [13.787, 3.44, 11.904], [8.298, 13.75, 5.668], [3.703, 12.658, 1.882], [13.197, 0.41, 7.663], [5.655, 9.794, 2.275], [11.416, 9.798, 8.912], [1.353, 8.588, 6.351], [8.109, 4.646, 12.693], [14.191, 7.858, 12.278], [10.06, 13.27, 9.037], [11.342, 14.086, 0.663], [2.517, 11.177, 8.889], [5.352, 8.132, 5.427], [7.777, 10.862, 10.652], [2.384, 9.422, 1.508], [11.54, 5.707, 13.772], [7.68, 13.705, 1.023], [4.208, 14.518, 14.005], [0.783, 0.572, 13.226], [3.063, 3.358, 12.129], [1.523, 5.565, 10.165], [9.776, 7.809, 11.602], [12.721, 6.508, 9.813], [11.88, 0.457, 11.664], [8.565, 7.984, 7.451], [2.901, 2.88, 8.054], [7.699, 9.812, 14.033], [6.047, 4.401, 8.648], [14.251, 10.251, 3.666], [3.287, 5.077, 0.848], [10.374, 10.866, 1.501], [4.414, 10.578, 12.229], [1.998, 7.504, 2.788], [4.751, 1.411, 2.826], [0.726, 14.403, 8.9], [6.549, 3.871, 1.346], [11.929, 2.802, 5.635], [11.328, 6.138, 7.919], [11.435, 11.503, 12.086], [1.285, 0.887, 2.535], [8.367, 1.511, 10.636], [9.314, 3.788, 3.702], [5.75, 1.604, 6.09], [14.137, 4.187, 1.045], [13.267, 7.892, 1.425], [5.274, 8.488, 9.241]], "Te": [[2.273, 0.539, 7.089], [11.972, 12.572, 6.138], [14.008, 14.537, 3.867], [8.088, 4.218, 7.156], [3.599, 2.631, 14.501], [1.439, 8.827, 8.993], [8.519, 7.762, 0.651], [5.879, 5.841, 12.638], [10.923, 10.146, 5.287], [7.273, 10.612, 4.084], [1.853, 9.488, 12.093], [0.286, 4.49, 3.576], [9.659, 14.108, 3.452], [6.458, 13.748, 13.265], [7.104, 2.168, 12.759], [3.851, 6.22, 6.14]]}}, "structure_relaxed_by_dft": {"cubic_cell_side_angstrom": 14.565, "positions_angstrom": {"As": [[12.061, 11.857, 8.776], [3.815, 2.769, 4.772], [10.577, 1.997, 2.709], [3.176, 14.34, 3.445], [14.512, 10.693, 5.856], [13.914, 4.414, 9.59], [8.73, 4.435, 1.317], [5.467, 10.703, 10.079], [3.465, 10.982, 6.458], [1.012, 6.109, 12.421], [13.991, 1.684, 5.781], [13.175, 12.733, 13.012], [6.505, 9.118, 7.522], [10.025, 13.376, 11.297], [7.484, 8.716, 12.024], [12.318, 5.621, 1.509], [9.63, 9.917, 7.322], [2.055, 13.318, 12.383], [12.354, 12.195, 1.909], [9.713, 4.669, 8.883], [6.282, 12.942, 4.783], [12.941, 5.019, 5.147], [5.116, 2.365, 8.301], [9.529, 12.345, 14.552], [14.308, 7.825, 3.506], [1.027, 2.074, 11.278], [10.479, 2.37, 11.114], [3.615, 10.611, 3.159], [10.621, 7.824, 13.827], [5.278, 6.121, 0.626]], "Se": [[11.111, 2.688, 8.83], [0.284, 4.987, 6.539], [9.419, 2.253, 0.57], [13.923, 11.319, 0.249], [0.166, 12.06, 11.266], [5.193, 12.686, 6.932], [1.633, 12.412, 5.57], [2.933, 14.219, 10.393], [4.686, 5.053, 4.503], [3.039, 7.402, 12.727], [13.631, 3.479, 11.836], [8.32, 13.849, 5.747], [3.527, 12.622, 1.783], [13.09, 0.156, 7.38], [5.757, 9.792, 2.433], [11.427, 9.59, 8.884], [1.593, 8.36, 6.301], [7.933, 4.404, 12.706], [14.145, 8.032, 12.237], [9.966, 13.029, 8.881], [11.273, 14.009, 0.651], [2.747, 11.061, 8.771], [5.325, 8.161, 5.622], [7.901, 10.718, 10.78], [2.586, 9.239, 1.464], [11.464, 5.572, 13.81], [7.581, 13.425, 1.098], [4.297, 14.482, 13.92], [0.708, 0.681, 13.192], [2.944, 3.47, 11.976], [1.437, 5.639, 10.015], [9.556, 7.472, 11.687], [12.526, 6.396, 9.786], [11.833, 0.403, 11.496], [8.528, 7.801, 7.437], [2.823, 3.028, 7.951], [7.788, 9.763, 14.19], [6.04, 4.645, 8.428], [14.388, 10.277, 3.487], [3.106, 5.055, 0.883], [10.363, 10.802, 1.62], [4.488, 10.65, 12.231], [2.103, 7.436, 2.873], [4.698, 1.591, 2.766], [0.772, 14.306, 8.878], [6.351, 4.25, 1.676], [11.862, 2.845, 5.537], [11.323, 6.075, 7.782], [11.318, 11.443, 12.063], [1.34, 0.951, 2.413], [8.321, 1.475, 10.348], [9.285, 3.789, 3.627], [5.651, 1.809, 5.985], [13.919, 3.883, 1.198], [13.481, 7.743, 1.246], [5.406, 8.303, 9.492]], "Te": [[2.304, 0.596, 7.098], [12.177, 12.213, 6.007], [13.912, 0.026, 3.676], [8.043, 4.158, 6.927], [3.494, 2.768, 14.362], [1.633, 8.699, 8.862], [8.473, 7.632, 0.859], [5.715, 5.624, 12.573], [11.163, 9.641, 5.185], [7.283, 10.502, 4.349], [1.803, 9.61, 12.004], [0.39, 4.362, 3.591], [9.678, 14.055, 3.537], [6.431, 13.471, 13.313], [6.896, 2.004, 12.401], [3.619, 6.401, 6.486]]}}, "run_times": ["melt and quench on a learned NEP in LAMMPS, and an anneal on PET-MAD-S 1.6, 6 runs (98 to 102 atoms): 1,088 to 1,169 s each on 4 vCPUs (AMD EPYC).", "r²SCAN+rVV10 relaxation in VASP, 6 runs (98 to 102 atoms): 1,477 to 2,620 s each on 16 vCPUs (AMD EPYC, Intel Xeon).", "r²SCAN response to a field in VASP, with no result, 3 runs: 48 to 137 s each on 16 vCPUs (AMD EPYC).", "r²SCAN+rVV10 elastic constants in VASP, 6 runs (98 to 102 atoms): 588 to 1,851 s each on 16 vCPUs (AMD EPYC, Intel Xeon).", "HSE06 levels in VASP, 4 runs (98 to 102 atoms): 191 to 259 s each on 16 vCPUs (AMD EPYC, Intel Xeon).", "r²SCAN optical spectrum in VASP, 4 runs (98 to 102 atoms): 397 to 1,411 s each on 16 vCPUs (AMD EPYC, Intel Xeon).", "r²SCAN response to a field in VASP (102 atoms): 6,964 s on 16 vCPUs (AMD EPYC).", "r²SCAN+rVV10 force constants in VASP (102 atoms): 715 s on 16 vCPUs (Intel Xeon)."]}